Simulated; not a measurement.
{"formula": "CdAl2TeO6", "space_group": "C2/c", "property": "orbital make-up of the electronic states", "method": {"name": "r²SCAN, with Löwdin's projections of the states", "program": "our DFT code", "known_error": "In our tests on 61 crystals, our DFT code and VASP agreed within 0.05 eV on a centre and 1 point on a share nine times in ten, but another choice of orbitals often changes a share by 10 to 60% of itself, and typically moves a centre by 0.1 eV, or by 0.3 for an early metal's d and 0.7 for a metal's p."}, "notes": ["Our DFT code projects the states on free atoms' orbitals, made orthogonal by Löwdin's method, and our own script averages over energy, so counts and shares are approximate.", "A shell's centre is the mean energy of the middle 80% of its filled states, over all its element's atoms, and its marks are the means around their 10% and 90% points. Its count includes its share of the bonds, so a formally empty shell has one too.", "What a shell has below the lowest energy that is counted, as in the 2s bands of N, O and F, is left out, so its count can be short.", "In our tests against measurement (in arXiv:1505.05245 and arXiv:2007.11150), r²SCAN put the d states of Zn and Cd 1.6 to 3.2 eV too high.", "Energies are from the valence-band top, and states are counted down to −12 eV, or −17 for Cd 4d and Te 5s. A shell may have gaps between its marks, so its centre is a mean and needn't be a level. Weight in a distant band can pull a mark far out, and the centre too.", "The shares of the highest filled and the lowest empty state are means over any states that are degenerate with them. Those within 0.3 eV can differ, since a flatter band nearby can outweigh that state.", "The rest of the states lies in shells that aren't named, such as most elements' outer s, or in no orbital, as between the atoms. Most metals' empty p shells aren't projected on, so their neighbours' counts and shares take in part of that weight.", "These states are calculated without spin–orbit coupling, which would split Te 5p.", "The remaining notes are on the crystal's structure and ground state.", "The gap in r²SCAN is typically 20 to 30% too narrow, by our tests."], "values": {"filled_shells": {"Cd 4d": {"electrons_per_atom": 9.9, "centre_eV": -6.77, "lower_mark_eV": -7.3, "upper_mark_eV": -4.6}, "Al 3p": {"electrons_per_atom": 0.7, "centre_eV": -3.56, "lower_mark_eV": -6.2, "upper_mark_eV": -1.4}, "Te 5s": {"electrons_per_atom": 1.5, "centre_eV": -8.32, "lower_mark_eV": -10.4, "upper_mark_eV": -0.2}, "Te 5p": {"electrons_per_atom": 1.8, "centre_eV": -4.65, "lower_mark_eV": -6.6, "upper_mark_eV": -1.2}, "O 2p": {"electrons_per_atom": 5.2, "centre_eV": -2.76, "lower_mark_eV": -5.9, "upper_mark_eV": -0.7}}, "shares_within_0.3_eV_of_the_valence_band_top_percent": {"O 2p": 74, "Te 5s": 12, "Te 5p": 8, "Al 3p": 1, "Cd 4d": 1, "the rest": 3}, "shares_within_0.3_eV_of_the_conduction_band_bottom_percent": {"Te 5p": 56, "O 2p": 21, "Al 3p": 4, "the rest": 19}, "shares_of_the_highest_filled_state_percent": {"O 2p": 73, "Te 5s": 13, "Te 5p": 9, "Cd 4d": 1, "the rest": 4}, "shares_of_the_lowest_empty_state_percent": {"Te 5p": 57, "O 2p": 18, "Al 3p": 4, "the rest": 22}}, "structure": {"cell": {"a": 10.198, "b": 9.066, "c": 5.71, "beta": 105.69}, "sites": [["Cd", "4e", 0, 0.0936, 0.25], ["Al", "8f", 0.2079, 0.4093, 0.2452], ["Te", "4e", 0, 0.7158, 0.25], ["O", "8f", 0.1086, 0.1256, 0.6648], ["O", "8f", 0.1186, 0.2523, 0.1006], ["O", "8f", 0.1757, 0.4547, 0.5204]], "relaxed_in": "r²SCAN", "starting_structure": "a calculated one from the Alexandria database"}, "ground_state": {"method": "r²SCAN", "program": "our DFT code", "energy_above_hull_meV_per_atom": 78, "magnetic_order": "none"}, "run_times": {"this_property": ["Our DFT code, r²SCAN single point with density of states (20 atoms, 80 k-points, 810-point k-mesh for the density of states): 58 s on 16 vCPUs (Intel Xeon)."]}}